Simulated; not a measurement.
{"formula": "Ti2SnO6", "space_group": "P-31m", "property": "point defect", "of": {"defect": "interstitial Ti"}, "method": {"name": "HSE06 supercell at one k-point, with the atoms held where r²SCAN left them after a search in PBEsol, and corrected for its size", "program": "VASP 6.6.1, with our DFT code for the band gap and the permittivities, and pydefect 0.10.1 for the correction", "known_error": "This sort of defect wasn't checked systematically, but donors' levels deeper than 0.1 eV were 0.3 eV from measured ones on average, and anion vacancies' 0.5 eV."}, "notes": ["Charges from +4 to +2 were calculated, in a supercell of 72 atoms whose images lie 10.0 Å apart. There, at one mean-value k-point, away from Γ, VASP relaxed nine defect structures with PBEsol, and then, with r²SCAN, the best at each charge that the defect held. A relaxation stops, often at its first step in the second functional, once it is predicted to gain under 4 meV more in the first or 8 meV in the second, and that gain is counted. One that runs out of steps may have up to 50 meV left. The size correction (after Kumagai and Oba) uses a static permittivity of 18 to 58 by axis.", "Where Ti has a partly filled d or f shell, its levels are less sure, since its structures and spins come from semilocal functionals, and a hybrid too can misplace such a shell.", "Each charge's spin was chosen at a k-point that splits degenerate levels, and in PBEsol unless another came close there, so a higher one may be the true one. Only its likeliest places were calculated, so a lower one may have been missed. Only the nearest neighbours are listed, so longer bonds may be left out.", "In such a compound of Ti, HSE06's gap may be too wide as well as too narrow, and the levels' depths err with it.", "The remaining notes are on the crystal's structure and ground state.", "The gap in r²SCAN is typically 20 to 30% too narrow, by our tests."], "caution": "Some of these results are doubtful; see the notes after them.", "structure": {"cell": {"a": 5.012, "c": 4.449}, "sites": [["Ti", "2c", "1/3", "2/3", 0], ["Sn", "1b", 0, 0, 0.5], ["O", "6k", 0.3435, 0, 0.2356]], "relaxed_in": "r²SCAN", "starting_structure": "a calculated one from the Alexandria database"}, "values": {"host_band_gap_eV": 3.47, "stable_charges": null, "transition_levels": [{"charges": "+4/+3", "above_valence_band_eV": 3.34, "below_conduction_band_eV": 0.13}, {"charges": "+3/+2", "above_valence_band_eV": null, "below_conduction_band_eV": null}, {"charges": "+2/+1", "above_valence_band_eV": null, "below_conduction_band_eV": null}, {"charges": "+1/0", "above_valence_band_eV": null, "below_conduction_band_eV": null}]}, "ground_state": {"method": "r²SCAN", "program": "our DFT code", "energy_above_hull_meV_per_atom": 45, "magnetic_order": "none"}, "notes_on_the_results": {"notes": ["VASP then ran HSE06 on two of the defect's structures and on the perfect cell, with the atoms held. Those are the states that were stable in r²SCAN or might become so, with any other spin that lay lowest in PBEsol but that neither of the two could hold, and the hybrid hasn't tested any other charge. The valence-band top is the perfect cell's highest level, moved by r²SCAN's step from its k-point to the true top, and the gap of 3.5 eV is HSE06's by our DFT code. These values leave out spin–orbit coupling, which hardly changes the ground state's gap.", "As the Fermi level rises through the gap, the defect's charge seems to go from +4 to +3, then +2, then +1, then 0. (+4/+3) lies 3.34 eV above the valence-band top and 0.13 eV below the conduction-band bottom. (+3/+2) isn't settled: at a charge of +2, a further electron may well be held like the one before it, but this method can't show by how much. (+2/+1) isn't settled: at a charge of +2, a further electron may well be held like the one before it, but this method can't show by how much. (+1/0) isn't settled: at a charge of +1, a further electron may well be held like the one before it, but this method can't show by how much. It isn't known whether the defect can turn negative.", "Counting from the valence-band top, the study from r²SCAN's energies, in the same gap, has (+4/+3) at 3.29 eV; (+3/+2) not settled; (+2/+1) not settled; (+1/0) not settled. That study's energy at a charge of +3 isn't plain r²SCAN's, whose self-interaction tends to spread a carrier. The trapped electron's energy is taken from its orbital, as calculated in the same structure without that carrier. Not all of that study's levels are settled.", "At a charge of +4, it has 6 O at 1.84 to 2.14 Å, and one Ti atom has moved 1.9 Å away from it. At a charge of +3, with one unpaired electron and 64% of the atoms' spin on one Ti, it has 6 O at 1.84 to 2.14 Å, and one Ti atom has moved 1.9 Å away from it."]}, "run_times": {"this_property": ["Our DFT code, r²SCAN single point (9 atoms, 5×5×5 k-mesh): 5 s on 4 vCPUs (Intel Xeon 6975P-C).", "Our DFT code, HSE06 single point with band energies (9 atoms, 5×5×5 k-mesh, bands at 5 k-points): 22 s on 16 vCPUs (AMD EPYC).", "Our DFT code, r²SCAN single point with band energies (9 atoms, 252 k-points, bands at 4 k-points): 5 s on 4 vCPUs (Intel Xeon 6975P-C).", "Our DFT code, r²SCAN DFPT Γ-point phonons, permittivity and Born charges with their ground state (9 atoms, 150 k-points, further k-points of its own for the field's response): 42 s on 4 vCPUs (Intel Xeon 6975P-C).", "pydefect, finite-size charge corrections, 22 runs: 2 to 6 s each on 4 vCPUs, summing to 59 s.", "Its runs, timed or not, include those on the perfect crystal, and the semilocal search for the defect's structures."]}}